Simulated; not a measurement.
{"formula": "La2Rh2Sb", "space_group": "Immm", "property": "optical response and colour of a metal", "method": {"name": "r²SCAN", "program": "dft", "known_error": "In our tests on 21 metals, its reflectance near 633 nm missed the measured one by 4 percentage points in the median, but by 19 to 28 in copper, TiN and AuAl₂, and in an earlier test by 38 in VN."}, "notes": ["The spectrum is that of independent particles, without local fields or spin–orbit coupling. The free electrons' damping isn't calculated, but taken as 0.1 eV. The transitions between bands are smeared by 0.1 eV, and their lifetimes, which would smooth peaks and dips, are left out.", "A reflectance is a flat surface's at normal incidence, and the colour is that of its mirror reflection in daylight. They and ε are means over polarisations. The film is free-standing and has that mean ε, and the sunlight is AM1.5G. The sphere is far smaller than the wavelength, and a value for a range is a mean over photon energy. The dip is the lowest clear local minimum from 390 to 750 nm, and its place is only rough.", "r²SCAN misplaces the f levels of La, so the transitions from or to them are unreliable.", "The lowest plasmon is taken as the first energy at which ε₁ rises through zero with an ε₂ under 2, or under 5 if that zero is sharp. The strongest peak of energy loss can lie far higher. Over 8 eV ε₁ often grazes zero, so the plasmon can be many eV wide, and another zero could have counted. Its energy hasn't been tested against measurement."], "structure": {"cell": {"a": 4.604, "b": 5.921, "c": 8.546}, "sites": [["La", "4i", 0, 0, 0.2941], ["Rh", "4g", 0, 0.2665, 0], ["Sb", "2b", 0, 0.5, 0.5]], "relaxed_in": "r²SCAN", "starting_structure": "a calculated one from the Alexandria database"}, "values": {"unscreened_plasma_energy_of_free_electrons_eV": 3.29, "least_unscreened_plasma_energy_over_polarisations_eV": 2.19, "polarisation_of_plasmon_and_onset": "along a", "lowest_plasmon_eV": 12.09, "interband_onset_eV": null, "reflectance_percent": {"450 nm": 45, "550 nm": 49, "633 nm": 46, "650 nm": 46}, "permittivity_at_633_nm": {"ε1": 9.9, "ε2": 18}, "dip_in_reflectance": {"wavelength_nm": 460, "reflectance_percent": 45}, "interband_ε2": {"0.5 eV": 35, "0.75 eV": 14, "1 eV": 18, "1.25 eV": 21, "1.5 eV": 17, "2 eV": 18, "3 eV": 20, "5 eV": 9.3}, "colour_CIELAB": {"L*": 75, "a*": -1, "b*": 2, "C*": 2}, "sunlight_absorbed_by_an_opaque_piece_percent": 49, "daylight_through_a_10_nm_film_percent": 23, "width_of_hyperbolic_range_eV": 0.15, "absorption_of_a_small_sphere_in_water_um2_per_um3": {"400 to 700 nm": 12, "700 to 1350 nm": 5.8}, "mean_interband_ε2_from_800_to_2500_nm": 19}, "ground_state": {"method": "r²SCAN", "program": "dft", "energy_above_hull_meV_per_atom": 68, "magnetic_order": "none"}, "notes_on_the_results": {"notes": ["The free electrons' plasma energy is 3.29 eV (4.6 along a, 2.5 along b and 2.2 along c). The plasmon is given for light polarised along a, where the crystal conducts best. That polarisation's ε₁ first rises through zero at 1.63 eV, but with an ε₂ of 12 that is too damped to count as a plasmon. The lowest zero that is sharp, or has little loss, is the plasmon at 12.09 eV.", "Up to 8 eV, the mean ε₂ of the transitions between bands has a local peak of 21 at 1.2 eV. For light polarised along a, the ε₂ of the transitions between bands is already over 1 at 0.3 eV, the lowest energy that is looked at, so no onset is given. A clear window, in which it stays under 1 just above the plasmon, is looked for only where the plasmon lies under 5 eV.", "At 633 nm, depending on the polarisation, it reflects 42% along a, 48% along b and 50% along c, a contrast of 8 points.", "The absorption of a small sphere of it in water has no strong, clear peak between 0.5 and 5 eV, but rises to 58 μm² per μm³ by 5 eV. The sphere's plasmon needs ε₁ near −3.5 and a small ε₂.", "From 0.71 eV to 0.86 eV the crystal is hyperbolic: ε₁ is negative for one polarisation and positive for another, and in both larger in size than ε₂. The loss matters least at 0.80 eV, where ε is −26 + 18i along a, 8.5 + 16i along b and 18 + 14i along c. Its lower end is set by the positive ε₁, and just beyond it ε is 12 + 13i along c. Its upper end is set by the negative ε₁, and just beyond it ε is −17 + 18i along a."]}, "run_times": {"this_property": ["r²SCAN single point with independent-particle optics (5 atoms, 576 k-points, 288-point k-mesh for the optics, 104 bands, k·p interpolation between the k-points): 1.8 min on 4 vCPUs (AMD EPYC)."]}}